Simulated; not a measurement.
{"formula": "SrPdN", "space_group": "P4_2/mmc", "property": "band gap", "method": {"name": "HSE06, without phonons or spin–orbit coupling", "program": "dft", "known_error": "In our tests HSE06 closed several narrow gaps, of up to 0.3 eV, and an optical one of 0.75 eV. A zero can also be false where the real crystal has a lower symmetry."}, "notes": ["The calculation keeps the crystal's symmetry, so it could miss a gap that needs orbitals or charges to order, or atoms to pair."], "values": {"band_gap_eV": 0.0}, "structure": {"cell": {"a": 3.87, "c": 7.501}, "sites": [["Sr", "2e", 0, 0, 0.25], ["Pd", "2b", 0.5, 0.5, 0], ["N", "2c", 0, 0.5, 0]], "relaxed_in": "r²SCAN", "starting_structure": "a calculated one from the Alexandria database"}, "ground_state": {"method": "r²SCAN", "program": "dft", "energy_above_hull_meV_per_atom": 62, "band_gap_eV": 0.0, "magnetic_order": "none"}, "run_times": {"this_property": ["HSE06 single point with band energies (6 atoms, 128 k-points, bands at 3 k-points): 15 s on 16 vCPUs (AMD EPYC).", "HSE06 single point (6 atoms, 128 k-points): 11 s on 16 vCPUs (AMD EPYC).", "Together these used 6.9 vCPU-minutes."]}}